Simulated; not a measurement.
{"step": "(Cp)* → cyclo[CCHCHCHCH]* + H*", "abbreviations": {"Cp": "cyclopentadienyl, C5H5"}, "face": "Ir(111)", "about": "Part of a network of reactions for the thermal atomic layer deposition of Ir on itself. The slab was cut from the crystal at rev-vdW-DF2's lattice (a = 3.859 Å), and is 11.1 Å thick, with its lowest 67% of atoms held. In rev-vdW-DF2's tests of this slab with Cl, CO and an adatom, a finer k-mesh than the energies' moved an energy of adsorption by up to 0.02 eV (1.0%), a wider cell (where the site was the same) by 0.05 eV (2.3%), and more held layers by 0.06 eV (2.9%), where the percentages are of those energies' mean size.", "method": "Plane-wave PAW DFT in our DFT code. rev-vdW-DF2 made the structures and vibrations, from starts that learned potentials proposed, and r²SCAN+rVV10, optB88-vdW and RPBE are single points on those structures. optB88-vdW is close kin to rev-vdW-DF2, so their agreement shows little, and RPBE has no dispersion, so it binds large fragments too weakly. A star marks what is adsorbed. Each fragment is alone in its cell on a clean face, where a film that grows is crowded and rough. Energies are electronic, with no zero-point energy unless they say so. The slab is Ir96, with its lowest 64 atoms held, in a cell of 1.03 nm² by 27.5 Å, with a dipole correction. Its k-mesh is 2×2 shifted for structures and 3×3 shifted for energies, which are extrapolated from a Gaussian smearing of 0.2 eV. Each energy had a search for lower electronic states. rev-vdW-DF2's also tested for a magnet, and the other methods have spin only where it found one. Wavenumbers are with the slab held still, so by the reduced mass the stretch of a bond to one of its atoms is too low, by up to about half where that atom is much the lighter. Reactants and products are each at their lowest found, and apart, from runs that aren't among those timed here. Atoms count as bonded within 1.22 times the sum of their covalent radii plus 0.1 Å, and hollows of different stacking aren't told apart.", "search": "The learned potential PET-MAD began 18 scans and 40 guesses with the bonds half made, and refined the lowest, which it also tried at 24 other places. Another learned potential climbed from 32 copies of the lowest tops. DFT tried 4 of the lowest paths, and a lower one may exist. Moves between sites and conformers are taken to be faster than the step. One calculator jumped between all these structures, which is the likely cause of any warning on its trajectory's energy.", "known_errors": ["Against 15 barriers of small molecules on Ru, Rh, Ir and NiAl, derived from measurements (three are those of functionals that match molecular beams, one of them RPBE), the mean absolute error was 0.41 eV (46% of the mean size) in rev-vdW-DF2, 0.50 (55%) in r²SCAN+rVV10, 0.35 (39%) in optB88-vdW and 0.16 (18%) in RPBE. On average rev-vdW-DF2 put the 7 from the gas 0.56 eV (77%) too low, the 5 splittings on the surface 0.29 eV (31%) too low and the 3 recombinations 0.28 eV (22%) too high. In rev-vdW-DF2, 29 differences between them of over 0.2 eV (0.87 on average) were 58% off, and 86% had the right sign. So rev-vdW-DF2 missed our pass mark (0.2 eV and 25%, with differences under 50% off and 85% right in sign). RPBE met it. Trends between faces are barely tested. No measured case had a halogen, a precursor or a large ligand, or was on Mo or a silicide.", "A random 162 steps were searched again on PET-MAD alone, about three times as hard and from another seed. In rev-vdW-DF2 its top was over 0.1 eV lower (about 14% of a typical barrier) in 24, and that much higher in 11. Only 10 of the lower ones were converged saddles that lead to the products, and those were at most 0.5 eV lower.", "As a test of the program alone, VASP made r²SCAN+rVV10 single points on the same structures for 1099 steps of smaller fragments without spin. Its barriers differed from our DFT code's by a mean 0.004 eV (0.6% of their mean size), and by at most 0.03."], "outcome": "The top is a saddle that was converged on DFT's forces, with a negative curvature along its mode. DFT relaxations from its two sides gave the structures before and after it. Those could stop at 0.05 eV/Å, so either may be a shelf and no true minimum.", "top_above_the_reactants_eV": {"rev-vdW-DF2": 1.15, "r²SCAN+rVV10": 1.15, "optB88-vdW": 1.21, "RPBE": 1.21, "range": "0.06 eV, 5% of their mean size (0.06 eV without RPBE)"}, "reaction_energy_eV": {"rev-vdW-DF2": 0.6, "r²SCAN+rVV10": 0.56, "optB88-vdW": 0.66, "RPBE": 0.68, "range": "0.12 eV, 19% of their mean size (0.10 eV without RPBE)", "signs": "agree"}, "rates": {"about": "By transition-state theory, at kT/h over the highest in free energy of the top and the two sides, with no tunnelling, diffusion or count of equivalent paths. Where two fragments meet, a constant is per site, and is to be multiplied by both coverages. The adsorbate's atoms vibrate harmonically on a rigid slab, with imaginary modes and those under 50 cm⁻¹ raised to that, which understates the entropy of what is loosely bound.", "°C": [200, 300, 400], "forward": {"rev-vdW-DF2_zero_point_change_to_the_top_eV": -0.19, "rev-vdW-DF2_prefactor_over_the_top_at_300_°C_per_s": "1.5e+13", "log10_rate_constant_per_s": {"rev-vdW-DF2": [2.8, 4.7, 6.0], "r²SCAN+rVV10": [2.8, 4.7, 6.0], "optB88-vdW": [2.1, 4.1, 5.6], "RPBE": [2.2, 4.2, 5.6], "range": [0.7, 0.6, 0.4], "range_without_RPBE": [0.7, 0.6, 0.4]}}, "backward": {"rev-vdW-DF2_zero_point_change_to_the_top_eV": -0.04, "rev-vdW-DF2_prefactor_over_the_top_at_300_°C_per_s": "1.2e+13", "log10_rate_constant_per_s": {"rev-vdW-DF2": [7.6, 8.6, 9.3], "r²SCAN+rVV10": [7.1, 8.2, 8.9], "optB88-vdW": [7.6, 8.6, 9.3], "RPBE": [7.8, 8.8, 9.5], "range": [0.7, 0.6, 0.6], "range_without_RPBE": [0.5, 0.4, 0.4]}}}, "in_rev-vdW-DF2": {"apart": {"(Cp)*": "C to 1 Ir (×5)", "cyclo[CCHCHCHCH]*": "C to 2 Ir; C to 1 Ir (×4)", "H*": "H to 1 Ir"}, "along_the_path": {"before": {"eV_against_the_top_on_the_structures_mesh": -1.16, "parting_C7–H8_Å": 1.09, "bonded": "C to 1 Ir (×5)"}, "top": {"eV_against_the_top_on_the_structures_mesh": 0.0, "parting_C7–H8_Å": 1.57, "bonded": "C to 1 Ir (×4); C to 3 Ir; H to 1 Ir"}, "after": {"eV_against_the_top_on_the_structures_mesh": -0.41, "parting_C7–H8_Å": 2.87, "bonded": "C to 1 Ir (×4); C to 3 Ir; H to 2 Ir"}}, "at_the_top": {"bonds_to_the_slab_Å": {"C1–Ir(s)": [2.3], "C3–Ir(s)": [2.32], "C5–Ir(s)": [2.09], "C7–Ir(s)": [2.12, 2.42, 2.43], "H8–Ir(s)": [1.67], "C9–Ir(s)": [2.09]}, "own_bonds_Å": {"C1–C3": 1.43, "C3–C5": 1.49, "C5–C7": 1.48, "C1–C9": 1.49, "C7–C9": 1.48}, "bader_charge_e": -0.17, "bader_charges_e": {"C1": -0.07, "C3": -0.07, "C5": -0.09, "C7": -0.19, "C9": -0.09}, "work_function_eV": {"clean": 5.75, "with_it": 4.65}, "d_band_centre_of_the_bonded_atoms_when_clean_eV": -2.13, "largest_move_of_a_slab_atom_Å": 0.31, "wavenumbers_cm-1": "941i 105 181 201 322 378 410 422 613 640 741 749 787 794 836 882 920 934 955 1035 1104 1211 1212 1276 1348 1872 3067 3071 3104 3115", "structure_Å": "C1 0.00 0.00 2.29; H2 0.61 0.74 2.80; C3 -1.43 0.00 2.30; H4 -2.04 0.74 2.80; C5 -1.91 -1.39 2.04; H6 -2.78 -1.79 2.56; C7 -0.72 -2.21 1.74; H8 -0.69 -3.76 1.98; C9 0.48 -1.39 2.03; H10 1.35 -1.79 2.56; Ir(s) -0.70 0.91 0.29; Ir(s) -2.15 -1.40 -0.03; Ir(s) 0.74 -1.41 -0.04; Ir(s) -0.70 -3.78 0.31"}}, "run_times": ["a search for a fragment's poses with the learned potential PET-MAD (106 atoms): 569 s on 16 vCPUs (AMD EPYC).", "a search for a step's saddles with the learned potential PET-MAD (106 atoms): 1,482 s on 16 vCPUs (AMD EPYC).", "rev-vdW-DF2 search for a saddle and its ends in our DFT code, with the learned potential PET-MAD choosing the steps, 2 runs (106 atoms): 919 to 1,287 s each on 16 vCPUs (AMD EPYC).", "rev-vdW-DF2 relaxation of a slab in our DFT code (96 atoms): 58 s on 16 vCPUs (AMD EPYC).", "rev-vdW-DF2 single point on a slab in our DFT code, with a search for lower electronic states, 3 runs (96 to 106 atoms): 30 to 755 s each on 16 vCPUs (AMD EPYC).", "r²SCAN+rVV10 single point on a slab in our DFT code, with a search for lower electronic states, 2 runs (96 to 106 atoms): 206 to 307 s each on 16 vCPUs (AMD EPYC).", "optB88-vdW single point on a slab in our DFT code, with a search for lower electronic states, 2 runs (96 to 106 atoms): 52 to 118 s each on 16 vCPUs (AMD EPYC).", "RPBE single point on a slab in our DFT code, with a search for lower electronic states, 2 runs (96 to 106 atoms): 39 to 90 s each on 16 vCPUs (AMD EPYC).", "searches for saddles and their ends with a learned potential, and not DFT (106 atoms): 15 s on one shared H100.", "rev-vdW-DF2 force constants of an adsorbate by finite differences in our DFT code, 2 runs (106 atoms): 693 to 1,024 s each on 16 vCPUs (AMD EPYC)."]}